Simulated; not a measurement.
{"formula": "GaSb", "space_group": "F-43m", "property": "the optical frequencies, with the atoms that move in each", "method": {"name": "lattice dynamics at Γ, starting from the crystal as relaxed in LDA", "program": "our DFT code", "run_in": "LDA", "as_run": ["Our DFT code calculated the vibrations at Γ by perturbation theory in LDA, for the relaxed crystal."], "in_general": "The harmonic frequencies at the zone centre of the primitive cell are calculated in the ground state's own method and magnetic order, for a metal or an insulator. They leave out the longitudinal shift, anharmonicity and the rest of the zone, so they can't show that a crystal is stable. Against 15 or more crystals' measurements, r²SCAN's and HSE06's highest frequency was typically 2 or 3% off, more if soft. Our DFT code gives the force constants, or VASP the forces on displaced atoms, from which our own scripts take them. The scripts impose the crystal's symmetry and the acoustic sum rule, and find the modes."}, "notes": ["Our DFT code calculated the vibrations at Γ by perturbation theory in LDA, for the relaxed crystal."], "values": {"lowest_optical_vibration_at_Γ_in_cm⁻¹": 225, "highest_vibration_at_Γ_without_the_longitudinal_shift_in_cm⁻¹": 225}, "structure": {"cell": {"a": 6.049}, "sites": [["Ga", "4a", 0, 0, 0], ["Sb", "4c", 0.25, 0.25, 0.25]], "relaxed_in": "LDA", "starting_structure": "a calculated one from the Materials Project"}, "notes_on_the_results": {"notes": ["Optical vibrations at Γ in cm⁻¹: 225 (×3). Its kinetic energy is 64% Ga and 36% Sb. In a polar crystal these are the transverse frequencies.", "Each element's frequency in cm⁻¹, if one of its atoms moved in every primitive cell, all in step, with the other atoms held, as a root mean square over sites and directions: Ga 180 and Sb 136. The root mean square of all the frequencies at Γ, with the three acoustic ones as zero, is 159 cm⁻¹."]}, "run_times": {"this_calculation": ["Our DFT code, LDA DFPT Γ-point phonons with their ground state (2 atoms, 15×15×15 k-mesh): 26 s on 4 vCPUs (Intel Xeon)."]}}